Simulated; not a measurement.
{"fragment": "CHCHCCHCO", "formula": "C5H3O", "face": "Ir(100)", "about": "Part of a network of reactions for the thermal atomic layer deposition of Ir on itself. The slab was cut from the crystal at rev-vdW-DF2's lattice (a = 3.859 Å), and is 7.7 Å thick, with its lowest 60% of atoms held. In rev-vdW-DF2 its surface energy is 22% above that of the lowest face that was tried, (111). In rev-vdW-DF2's tests of this slab with Cl, CO and an adatom, a finer k-mesh than the energies' moved an energy of adsorption by up to 0.009 eV (0.5%), a wider cell (where the site was the same) by 0.02 eV (0.9%), and more held layers by 0.06 eV (3.3%), where the percentages are of those energies' mean size. This face is as it was cut. A real clean Ir(100) takes on a denser, nearly hexagonal top layer, which many adsorbates undo, and which wasn't calculated.", "method": "Plane-wave PAW DFT. rev-vdW-DF2 made the structures and vibrations, from starts that learned potentials proposed, and r²SCAN+rVV10, optB88-vdW and RPBE are single points on those structures. optB88-vdW is close kin to rev-vdW-DF2, so their agreement shows little, and RPBE has no dispersion, so it binds large fragments too weakly. A star marks what is adsorbed. Each fragment is alone in its cell on a clean face, where a film that grows is crowded and rough. Energies are electronic, with no zero-point energy unless they say so. The slab is Ir80, with its lowest 48 atoms held, in a cell of 1.19 nm² by 25 Å, with a dipole correction. Its k-mesh is 2×2 shifted for structures and 3×3 shifted for energies, which are extrapolated from a Gaussian smearing of 0.2 eV. Each energy had a search for lower electronic states. rev-vdW-DF2's also tested for a magnet, and the other methods have spin only where it found one. Free molecules and solids were relaxed in rev-vdW-DF2 too, in cells and meshes of their own, and each method has one cutoff for them and the slab. Atoms count as bonded within 1.22 times the sum of their covalent radii plus 0.1 Å, and hollows of different stacking aren't told apart. Wavenumbers are with the slab held still, so by the reduced mass the stretch of a bond to one of its atoms is too low, by up to about half where that atom is much the lighter.", "search": "The learned potential PET-MAD relaxed 112 starts, which were made by docking it at random sites. It then tried 96 changes to the lowest. Another learned potential relaxed 144 more starts. DFT relaxed 5 of the proposed structures.", "known_errors": ["Against 9 binding energies of H, O and small molecules on Ru, Rh and Ir, derived from measurements, the mean absolute error was 0.33 eV (29% of the mean size) in rev-vdW-DF2, 0.49 (43%) in r²SCAN+rVV10, 0.33 (29%) in optB88-vdW and 0.29 (25%) in RPBE. In rev-vdW-DF2, all of them were too strong. RPBE's error is mostly that of NH₃ and two alkanes, which it binds too weakly or not at all. In rev-vdW-DF2, 7 differences between them of over 0.2 eV (0.61 on average) were 25% off, and 100% had the right sign. So rev-vdW-DF2 missed our pass mark (0.2 eV and 25%, with differences under 50% off and 85% right in sign). Trends between faces are barely tested. No measured case had a halogen, a precursor or a large ligand, or was on Mo or a compound.", "A random 75 early fragments were searched again, about three times as hard and from another seed. In rev-vdW-DF2 that found a state over 0.1 eV lower (3% of a mean formation energy) in 6 of them, by at most 0.8 eV. The larger ones among them had had about 50 to 65 starts on PET-MAD, where later ones have 112."], "first_starts_that_became_something_else_on_PET-MAD": {"cyclo[C(O)CHCCHCH]*": 5, "CCHCCHCO* + H*": 5, "cyclo[CCH(CO)CHCH]*": 2, "CHCCCHCO* + H*": 2, "others": 5}, "formation_energy_eV": {"reaction": "5 CH4(g) + H2O(g) → CHCHCCHCO* + 9.5 H2(g)", "rev-vdW-DF2": 4.2, "r²SCAN+rVV10": 4.63, "optB88-vdW": 4.3, "RPBE": 6.21, "range": "2.01 eV, 42% of their mean size (0.43 eV without RPBE)", "signs": "agree"}, "in_rev-vdW-DF2": {"bonded": "C to 2 Ir (×3); C to 1 Ir (×2)", "bonds_to_the_slab_Å": {"C1–Ir(s)": [2.06, 2.13], "C3–Ir(s)": [2.5], "C5–Ir(s)": [2.03, 2.1], "C6–Ir(s)": [2.4], "C8–Ir(s)": [2.08, 2.38]}, "own_bonds_Å": {"C1–H2": 1.1, "C1–C3": 1.44, "C3–H4": 1.1, "C3–C5": 1.45, "C5–C6": 1.46, "C6–H7": 1.1, "C6–C8": 1.5, "C8–O9": 1.22}, "bader_charge_e": -0.68, "bader_charges_e": {"C1": -0.24, "H2": 0.08, "C3": -0.05, "H4": 0.07, "C5": -0.22, "C6": -0.11, "H7": 0.08, "C8": 0.76, "O9": -1.03}, "work_function_eV": {"clean": 5.81, "with_it": 5.49}, "d_band_centre_of_the_bonded_atoms_when_clean_eV": -2.02, "largest_move_of_a_slab_atom_Å": 0.15, "wavenumbers_cm-1": "89 120 208 247 252 370 378 410 460 526 568 571 637 770 856 882 944 1008 1121 1152 1185 1271 1349 1566 3005 3021 3022", "poses_and_their_eV_above_it_on_the_structures_mesh": [["C to 2 Ir (×3); C to 1 Ir (×2)", 0.0], ["C to 2 Ir (×3); C to 1 Ir; O to 1 Ir", 0.13], ["C to 2 Ir (×3); C to 1 Ir (×2); O to 1 Ir", 0.28]], "structure_Å": "C1 0.00 0.00 1.62; H2 -0.05 0.80 2.37; C3 -0.53 -1.29 2.01; H4 -1.23 -1.32 2.85; C5 0.01 -2.53 1.52; C6 -0.61 -3.78 1.93; H7 -1.32 -3.78 2.77; C8 0.18 -5.04 1.78; O9 0.28 -5.88 2.67; Ir(s) -1.43 0.23 0.06; Ir(s) 1.34 0.20 0.07; Ir(s) -1.52 -2.53 0.09; Ir(s) 1.41 -2.53 0.05; Ir(s) -1.42 -5.29 0.04; Ir(s) 1.32 -5.24 0.05"}, "run_times": ["a search for a fragment's poses with the learned potential PET-MAD (89 atoms): 533 s on 16 vCPUs (AMD EPYC).", "relaxations with a learned potential, and not DFT (89 atoms): 25 s on one shared H100.", "rev-vdW-DF2 relaxation of a slab, 6 runs (80 to 89 atoms): 58 to 419 s each on 16 vCPUs (AMD EPYC, Intel Xeon).", "rev-vdW-DF2 single point on a slab, with a search for lower electronic states, 3 runs (80 to 89 atoms): 29 to 666 s each on 16 vCPUs (AMD EPYC, Intel Xeon).", "r²SCAN+rVV10 single point on a slab, with a search for lower electronic states, 2 runs (80 to 89 atoms): 193 to 761 s each on 16 vCPUs (AMD EPYC, Intel Xeon).", "optB88-vdW single point on a slab, with a search for lower electronic states, 2 runs (80 to 89 atoms): 49 to 97 s each on 16 vCPUs (AMD EPYC).", "RPBE single point on a slab, with a search for lower electronic states, 2 runs (80 to 89 atoms): 56 to 99 s each on 16 vCPUs (AMD EPYC, Intel Xeon).", "rev-vdW-DF2 force constants of an adsorbate by finite differences in the DFT code, 2 runs (89 atoms): 681 to 699 s each on 16 vCPUs (AMD EPYC)."]}